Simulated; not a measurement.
{"formula": "BaSr", "space_group": "P2_1/m", "property": "magnetic moments under pressure", "method": {"name": "r²SCAN, from cells of slightly less and more volume with the shape and atoms relaxed, at 0 K", "program": "dft", "known_error": "In our tests of r²SCAN on three strongly magnetic metals, the net moment's fall with pressure was within 12% of the measured one in two of them, but three times too small in YFe₂, and in 29 crystals whose d ln m/d ln V was 1 or more, another meta-GGA found no magnetic order in half, and typically differed by a factor of two in the rest."}, "caution": "The crystal's structure or ground state is in some doubt; see the notes after the results.", "values": {"log_moment_slope_with_log_volume": 0.26, "hydrostatic_bulk_modulus_GPa": 9.8}, "structure": {"cell": {"a": 4.273, "b": 7.04, "c": 8.251, "beta": 100.37}, "sites": [["Ba", "2e", 0.1242, 0.25, 0.3725], ["Sr", "2e", 0.631, 0.25, 0.8797]], "relaxed_in": "r²SCAN", "starting_structure": "a calculated one from the Alexandria database"}, "ground_state": {"method": "r²SCAN", "program": "dft", "energy_above_hull_meV_per_atom": 0, "magnetic_order": "antiferromagnetic"}, "notes_on_the_results": {"notes": ["With 2% less and more volume (steps of 0.02 in ln V), and the shape and atoms relaxed, in the same magnetic order, the pressure changes by +0.20 and −0.19 GPa, which is a bulk modulus of 9.8 GPa. Each 1% of volume changes a by 0.34%, b by 0.34% and c by 0.32%, and the angles too.", "The integral of the spin density's size, which is 0.56 μB per atom, changes by −0.58% when squeezed and by +0.45% when stretched, so d ln m/d ln V is 0.26.", "The remaining notes are on the crystal's structure and ground state.", "Only some starts reach its moments, and DFT often gives such a metal moments that the real one lacks, so this one's may not be real."]}, "run_times": {"this_property": ["r²SCAN relaxation in a fixed cell, 9 runs (8 atoms, 180 k-points, spin-polarised): from 35 s (1 step) to 1.7 min (3 steps) on 16 vCPUs (Intel Xeon), summing to 8.9 min."]}}